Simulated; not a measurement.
{"property": "core-level binding energies and their shifts (XPS)", "surface": "bare β-Si₃N₄(10-10)", "species": "aniline (aniline), after a reaction on the surface. It is split into C6H6N (bonded to the surface's Si) and H (bonded to the surface's N). Within the adsorbate 1 N–H bond opened. Within the slab 2 Si–N bonds opened.", "structure_from": "r²SCAN+rVV10 in our DFT code relaxed it, after a search with a learned potential. That search was for the whole adsorbate and met this product on the way, so other products may lie lower, and the barrier to it wasn't calculated. In that functional it lies at -4.61 eV from the clean slab and the free adsorbate.", "slab": "The slab was cut from the bulk crystal, with six planes of Si. Its lowest layers are held at the bulk's places, and their cut bonds are capped with H. Its top was annealed with the learned potential PET-MAD-S 1.6, and r²SCAN+rVV10 then chose among several forms. Here its cell has 36 Si, 49 N, 19 H and 6 C in all, on 1.32 nm², which makes 0.76 of the added species per nm². This is the cleaved face, on which half of the threefold Si atoms have sunk towards a fourth N. It has states in the gap.", "definition": "A binding energy is the energy that takes one electron out of that atom's core shell, with the other electrons relaxed and the nuclei held, as in the main line of an X-ray photoelectron spectrum (XPS). It counts from the clean face's vacuum level, with the substrate's own lines held where they are on the clean face, as spectra are aligned in practice. A measured spectrum counts from the sample's Fermi level, and so lies several eV lower, so it's the distances between the lines here, the substrate's included, that compare with one. A shift is this line less the other, so that a positive one is a higher binding energy. Its initial-state part is the change in the depth of the shell's Kohn–Sham level without a hole, and its final-state part is the rest, which is negative where the hole is better screened. Satellites, multiplets and vibrations are left out.", "method": "Plane-wave PAW DFT in VASP 6.6.1, in r²SCAN, HSE06 and PBEsol, all on that one structure, with a cutoff of 450 eV, real-space projectors, Gaussian smearing of 0.05 eV, the Γ point, and the Coulomb kernel cut off across the vacuum. The PAW files are Si_GW, N_GW, H and C. Each energy is the difference of two self-consistent total energies, with and without the hole (ΔSCF). The hole is spherical and has no spin, and the rest of the core is frozen. The runs have no spin. The electron leaves the slab. Our own classical correction turns the thin slab, with a hole in every cell, into a thick solid with one hole. It treats the hole as a charge in a layered dielectric (after Komsa and Pasquarello, Phys. Rev. Lett. 110, 095505, 2013), whose permittivity is the slab's own answer to a field in r²SCAN. With a hole the bands' fillings are held, with few or no empty bands, so VASP's warnings of too few bands and of their order are expected. The energy is minimised until a step gains under 3 meV, or for at most 16 steps (twice, if those still gain over 30), in PBEsol from the ground state's orbitals, and then in each other functional from the last one's. That aims at the state which grows out of the ground state, though where the hole pulls an empty level down, electrons can drift into it. Charges are Bader's, from critic2, and count the hole's own. They're only a rough guide to a shift, since a hole makes its atom's basin swell, and the border between two atoms of one element moves easily. So a species' gain of Bader electrons overstates what the hole draws from the slab, most of all where its atom is bonded to the surface. A bond here is a distance within about 0.4 Å of the sum of two covalent radii.", "scale": "The calculation gives only differences, so each functional is made to match one measured line of each element, which no shift depends on: N 1s at 405.52 eV in NH3 gas (as given by Jana and Herbert, 2023); C 1s at 290.84 eV in CH4 gas (as given by Wang and Chong, 2025); Si 2p3/2 at 107.1 eV in SiH4 gas (our estimate from the 107.3 eV that Ozaki et al., 2016 give for Si 2p, which we take for the doublet's centre).", "known_errors": "Our lab check was on OH, water and small molecules on oxides, half of them on TiO₂. r²SCAN missed 14 measured shifts between two lines of one element in one sample by 0.30 eV on average, or 11% of their mean size (HSE06 by 0.31 eV and PBEsol by 0.29 eV), and by 1.1 at most, and had the right sign in 14 of the 14 of 0.2 eV or more. It missed 4 distances between lines of unlike elements by 0.34 eV on average, or 0.16% (HSE06 by 0.26 eV and PBEsol by 0.53 eV), and by 0.5 at most. That met our own marks. It had no case like this one, with such a species on this sort of substrate, so these values' errors may be larger. On the molecules by which we chose the PAW files, r²SCAN's shifts differed on average from those of all-electron PySCF, whose whole core relaxes, by 0.04 eV for N (1%; 8 molecules; 0.02 eV in the final-state part alone), 0.05 eV for C (1%; 10 molecules; 0.03 eV in the final-state part alone) and 0.18 eV for Si (7%; 6 molecules; 0.11 eV in the final-state part alone). In tests on a few insulators and semiconductors, a line moved by 0.03 eV on average and 0.16 at most with the holes twice as far apart, at the same coverage (21 holes, in PBEsol); by 0.03 eV on average and 0.10 at most with a thicker slab (9 holes, in PBEsol); by 0.01 eV on average and 0.08 at most with a finer k-mesh (15 holes, in PBEsol); by 0.03 eV on average and 0.13 at most with a cutoff of 600 eV and exact projectors (9 holes, in r²SCAN). Between our thin slabs of one compound, the distance of the substrate's own lines from each other varies by up to about 0.4 eV (0.7 in SrTiO₃). No shift of a surface species from a free molecule was checked against measurements, and such a one also has the error of the face's vacuum level. The lines are for this coverage, and include the field of the species in the other cells. In three PBEsol tests outside metals, a quarter of the coverage moved a line by 0.14 to 0.37 eV, or 14 to 27% of the species' change to the vacuum level. A line also depends on its structure: bonds 0.02 Å shorter moved one molecule's Hf 4f by 0.22 eV.", "substrate": {"about": "Its own lines are of a hole on one atom near the clean slab's middle, which is only 2 Å under its outermost atoms, moved by their initial-state shifts to the mean of that element's atoms there.", "binding_energy_eV": {"Si 2p3/2": {"r²SCAN": 107.39, "HSE06": 107.44, "PBEsol": 107.27}, "N 1s": {"r²SCAN": 403.51, "HSE06": 403.59, "PBEsol": 403.66}}, "standard_deviation_of_those_atoms'_levels_in_r²SCAN_eV": {"Si": 0.34, "N": 0.62}, "electronic_permittivity_in_the_slab's_middle_in_r²SCAN": 4.0, "change_of_the_vacuum_level_from_the_clean_face's_in_r²SCAN_eV": -1.34}, "lines": [{"line": "N 1s", "atom": "N1", "which_is": "N in C6H6N, bonded to H and C, and to Si of the surface", "atoms_like_it_with_itself": 1, "bond_lengths_ang": {"H": [1.02], "C": [1.39], "surface Si": [1.78]}, "height_over_the_clean_face's_outermost_heavy_atom_ang": 2.2, "binding_energy_eV": {"r²SCAN": 405.06, "HSE06": 405.11, "PBEsol": 405.08}, "shifts": [{"from": "the substrate's own line", "eV": {"r²SCAN": 1.55, "HSE06": 1.52, "PBEsol": 1.42}, "initial-state_part_in_r²SCAN_eV": 0.97, "final-state_part_in_r²SCAN_eV": 0.58}, {"from": "free aniline's N bonded to 2 H and C", "eV": {"r²SCAN": -0.22, "HSE06": -0.17, "PBEsol": -0.23}, "initial-state_part_in_r²SCAN_eV": 1.44, "final-state_part_in_r²SCAN_eV": -1.66}], "in_r²SCAN": {"bader_charge_without_and_with_the_hole_e": [-1.55, -1.38], "species'_gain_of_bader_electrons_with_the_hole": 0.21, "correction_for_the_hole's_images_already_included_eV": 2.25}}, {"line": "C 1s", "atom": "C2", "which_is": "C in C6H6N, bonded to H and 2 C, and to Si of the surface", "atoms_like_it_with_itself": 1, "bond_lengths_ang": {"H": [1.09], "C": [1.43, 1.44], "surface Si": [2.15]}, "height_over_the_clean_face's_outermost_heavy_atom_ang": 2.4, "doubt": "Its energy was slow to settle, probably as electrons drifted into a level that the hole pulls down. So every functional's value may include some or all of that transfer, and a measured line may be split, or lie higher. ", "binding_energy_eV": {"r²SCAN": 291.46, "HSE06": 291.6, "PBEsol": 291.47}, "shifts": [{"from": "free aniline's C bonded to H and 2 C (the mean of 2 such atoms, at 289.86 eV in r²SCAN)", "eV": {"r²SCAN": 1.6, "HSE06": 1.69, "PBEsol": 1.51}, "initial-state_part_in_r²SCAN_eV": 2.77, "final-state_part_in_r²SCAN_eV": -1.17}], "in_r²SCAN": {"bader_charge_without_and_with_the_hole_e": [-0.41, -1.39], "species'_gain_of_bader_electrons_with_the_hole": 0.27, "correction_for_the_hole's_images_already_included_eV": 2.25}}, {"line": "C 1s", "atom": "C3", "which_is": "C in C6H6N, bonded to N and 2 C", "atoms_like_it_with_itself": 1, "bond_lengths_ang": {"N": [1.39], "C": [1.4, 1.44]}, "height_over_the_clean_face's_outermost_heavy_atom_ang": 2.4, "doubt": "Its energy was slow to settle, probably as electrons drifted into a level that the hole pulls down. So every functional's value may include some or all of that transfer, and a measured line may be split, or lie higher. ", "binding_energy_eV": {"r²SCAN": 292.31, "HSE06": 292.55, "PBEsol": 292.28}, "shifts": [{"from": "free aniline's C bonded to N and 2 C", "eV": {"r²SCAN": 0.97, "HSE06": 1.14, "PBEsol": 0.88}, "initial-state_part_in_r²SCAN_eV": 2.59, "final-state_part_in_r²SCAN_eV": -1.62}], "in_r²SCAN": {"bader_charge_without_and_with_the_hole_e": [0.36, -0.79], "species'_gain_of_bader_electrons_with_the_hole": 0.31, "correction_for_the_hole's_images_already_included_eV": 2.23}}, {"line": "C 1s", "atom": "C4", "which_is": "C in C6H6N, bonded to H and 2 C", "atoms_like_it_with_itself": 4, "bond_lengths_ang": {"H": [1.08], "C": [1.37, 1.4]}, "height_over_the_clean_face's_outermost_heavy_atom_ang": 2.8, "doubt": "Its energy was slow to settle, probably as electrons drifted into a level that the hole pulls down. So every functional's value may include some or all of that transfer, and a measured line may be split, or lie higher. ", "binding_energy_eV": {"r²SCAN": 290.99, "HSE06": 291.12, "PBEsol": 290.97}, "shifts": [{"from": "free aniline's C bonded to H and 2 C (the one at 289.69 eV in r²SCAN, 1.39 and 1.39 Å from its heavy neighbours)", "eV": {"r²SCAN": 1.3, "HSE06": 1.38, "PBEsol": 1.2}, "initial-state_part_in_r²SCAN_eV": 2.43, "final-state_part_in_r²SCAN_eV": -1.13}], "in_r²SCAN": {"bader_charge_without_and_with_the_hole_e": [0.06, -1.24], "species'_gain_of_bader_electrons_with_the_hole": 0.23, "range_of_the_like_atoms'_initial-state_shifts_from_this_one_eV": [-0.05, 0.54], "correction_for_the_hole's_images_already_included_eV": 2.3}}, {"line": "Si 2p3/2", "atom": "Si5", "which_is": "surface Si bonded to 3 N, and to C of the species", "atoms_like_it_with_itself": 1, "bond_lengths_ang": {"N": [1.67, 1.68, 1.71], "species C": [2.15]}, "height_over_the_clean_face's_outermost_heavy_atom_ang": 0.3, "binding_energy_eV": {"r²SCAN": 107.88, "HSE06": 108.01, "PBEsol": 107.78}, "shifts": [{"from": "the substrate's own line", "eV": {"r²SCAN": 0.5, "HSE06": 0.58, "PBEsol": 0.5}, "initial-state_part_in_r²SCAN_eV": 0.64, "final-state_part_in_r²SCAN_eV": -0.14}], "in_r²SCAN": {"bader_charge_without_and_with_the_hole_e": [2.96, 2.69], "correction_for_the_hole's_images_already_included_eV": 2.05}}, {"line": "N 1s", "atom": "N6", "which_is": "surface N bonded to H and 2 Si", "atoms_like_it_with_itself": 1, "bond_lengths_ang": {"H": [1.03], "Si": [1.69, 1.71]}, "hydrogen_bonds": ["donated to N, 1.92 Å from the H"], "height_over_the_clean_face's_outermost_heavy_atom_ang": 0.0, "binding_energy_eV": {"r²SCAN": 403.28, "HSE06": 403.35, "PBEsol": 403.37}, "shifts": [{"from": "the substrate's own line", "eV": {"r²SCAN": -0.23, "HSE06": -0.24, "PBEsol": -0.29}, "initial-state_part_in_r²SCAN_eV": -0.59, "final-state_part_in_r²SCAN_eV": 0.36}], "in_r²SCAN": {"bader_charge_without_and_with_the_hole_e": [-2.01, -1.57], "correction_for_the_hole's_images_already_included_eV": 1.94}}, {"line": "N 1s", "atom": "N7", "which_is": "surface N bonded to 3 Si", "atoms_like_it_with_itself": 1, "bond_lengths_ang": {"Si": [1.73, 1.73, 1.76]}, "height_over_the_clean_face's_outermost_heavy_atom_ang": -2.0, "binding_energy_eV": {"r²SCAN": 402.85, "HSE06": 402.91, "PBEsol": 403.0}, "shifts": [{"from": "the substrate's own line", "eV": {"r²SCAN": -0.66, "HSE06": -0.68, "PBEsol": -0.66}, "initial-state_part_in_r²SCAN_eV": -0.6, "final-state_part_in_r²SCAN_eV": -0.06}], "in_r²SCAN": {"bader_charge_without_and_with_the_hole_e": [-2.32, -1.74], "correction_for_the_hole's_images_already_included_eV": 1.87}}, {"line": "Si 2p3/2", "atom": "Si8", "which_is": "surface Si bonded to 3 N, and to N of the species", "atoms_like_it_with_itself": 1, "bond_lengths_ang": {"N": [1.69, 1.7, 1.72], "species N": [1.78]}, "height_over_the_clean_face's_outermost_heavy_atom_ang": 0.4, "binding_energy_eV": {"r²SCAN": 107.7, "HSE06": 107.75, "PBEsol": 107.59}, "shifts": [{"from": "the substrate's own line", "eV": {"r²SCAN": 0.31, "HSE06": 0.32, "PBEsol": 0.31}, "initial-state_part_in_r²SCAN_eV": 0.2, "final-state_part_in_r²SCAN_eV": 0.11}], "in_r²SCAN": {"bader_charge_without_and_with_the_hole_e": [3.09, 3.09], "correction_for_the_hole's_images_already_included_eV": 2.04}}], "agreement_of_the_functionals": {"shifts_whose_sign_they_agree_on": 9, "shifts_whose_sign_they_disagree_on": 0, "their_mean_span": "0.11 eV, or 13% of the shifts' mean size"}, "clean_face's_top_atoms'_binding_energies_in_r²SCAN_eV": ["N bonded to 2 Si, 0.0 Å deep: 400.91", "Si bonded to 3 N, 0.1 Å deep: 108.28", "N bonded to 3 Si, 0.4 Å deep: 403.96", "Si bonded to 4 N, 0.7 Å deep: 106.92", "Si bonded to 4 N, 0.6 Å deep: 108.38", "N bonded to 4 Si, 1.9 Å deep: 404.13"], "structure": {"about": "In Å, with z along the outward normal. The atoms with lines are numbered, and the rest of the species and the slab's nearest atoms follow.", "cell_ang": [[11.558, 0.0, 0.0], [-1.572, 11.451, 0.0], [0.0, 0.0, 20.0]], "atoms": ["N1 0.00 0.00 0.00", "C2 1.87 -1.59 0.25", "C3 0.47 -1.28 0.28", "C4 1.39 -3.93 0.67", "Si5 2.00 -1.69 -1.89", "N6 -3.80 -1.85 -2.16", "N7 3.46 -0.09 -4.18", "Si8 -0.16 0.20 -1.76", "C 2.30 -2.91 0.57", "C 0.02 -3.64 0.56", "C -0.43 -2.34 0.41", "H 0.68 0.70 0.30", "H 2.58 -0.77 0.35", "H 3.37 -3.10 0.68", "H 1.71 -4.96 0.80", "H -0.70 -4.45 0.59", "H -1.49 -2.13 0.36", "H -3.17 -2.49 -1.66", "N 0.99 -2.90 -2.44", "N 1.44 -0.16 -2.29", "Si -4.71 -2.80 -3.22", "N -0.67 1.76 -2.18", "N -1.21 -0.97 -2.41", "Si -2.83 -0.64 -2.88", "N 3.66 -2.00 -2.19", "Si 3.31 -0.22 -5.90", "Si 4.66 -0.84 -3.17", "Si 2.45 0.96 -3.20", "N -3.01 -0.84 -4.59", "N -1.75 -3.69 -2.14", "N 4.35 0.98 -6.57", "N 3.85 -1.80 -6.35", "N 5.88 -3.93 -2.20", "N 5.63 -0.01 -2.17", "N 1.66 0.10 -6.35", "N 3.29 1.89 -2.15", "N -5.99 -2.07 -4.13", "N -3.79 -3.97 -4.15", "N 1.28 1.82 -4.19", "N -3.31 1.01 -2.61", "Si 4.25 -3.53 -2.42"]}, "run_times": ["the ground state of a slab in VASP, in PBEsol and then r²SCAN and then HSE06, with its answer to a field (110 atoms): 719 s on 16 vCPUs (AMD EPYC).", "a core hole of a slab in VASP, in PBEsol and then r²SCAN and then HSE06, 8 runs (110 atoms): 312 to 638 s each on 16 vCPUs (AMD EPYC, Intel Xeon)."]}